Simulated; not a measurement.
{"formula": "YAlO3", "space_group": "Pnma", "property": "a first look at the mean thermal expansion and, from orthorhombic up, each axis's", "method": {"name": "quasi-harmonic phonons in a learned potential, starting from the crystal as relaxed in r²SCAN", "program": "the learned potential PET-OMAD", "settings": {"potential": "PET-OMAD"}, "run_in": "PET-OMAD", "by_quantity": ["bulk modulus: PET-OMAD, Reuss's bound at 300 K, on a structure that the potential relaxed and DFT didn't", "Grüneisen parameter: PET-OMAD, quasi-harmonic to first order, on a structure that the potential relaxed and DFT didn't, at 300 K", "heat capacity: PET-OMAD, quasi-harmonic to first order, at constant pressure, on a structure that the potential relaxed and DFT didn't, at 300 K", "linear thermal expansion: PET-OMAD, quasi-harmonic to first order, on a structure that the potential relaxed and DFT didn't, at 300 K; a mean over directions", "mean linear thermal expansion: PET-OMAD, quasi-harmonic to first order, on a structure that the potential relaxed and DFT didn't; a mean over directions"], "in_general": "The potential, not DFT, relaxes the crystal, whose phonons are calculated with it pulled and pushed. Grüneisen's relation gives the expansion, at the volume of 0 K. A potential's phonons can change erratically with strain. Which axis expands most is often wrong. The potential gives the forces and stresses. Our own scripts relax the crystal and take its compliance and force constants by finite differences, phonopy interpolates those, and the scripts sum over the modes.", "caveats": ["In our test PET-OMAD ranked the axes rightly for only 11 of 22 crystals. It leaves out electrons, spins, defects, melting and other changes of phase, and any anharmonicity beyond the modes' shift with strain.", "This first-order formula was chosen here over the full quasi-harmonic one because it matched measured expansions better, and this crystal may have been among those compared."]}, "caution": "Some of these results are doubtful; see the notes after them.", "values": {"mean_linear_thermal_expansion_at_300_K_by_a_learned_potential_in_10⁻⁶/K": 7.3, "mean_linear_thermal_expansion_from_300_to_1000_K_by_a_learned_potential_in_10⁻⁶/K": 9.1, "mean_Grüneisen_parameter_at_300_K_by_a_learned_potential": 1.4, "thermal_pressure_coefficient_at_300_K_by_a_learned_potential_in_MPa/K": 4.21, "Reuss_bulk_modulus_at_300_K_by_a_learned_potential_in_GPa": "190.2 (and 198.1 at 0 K without vibrations)", "heat_capacity_at_constant_pressure_at_300_K_by_a_learned_potential_in_J/(K·mol_of_atoms)": 18.7, "thermal_expansion_along_a_at_300_K_by_a_learned_potential_in_10⁻⁶/K": 3.6, "thermal_expansion_along_b_at_300_K_by_a_learned_potential_in_10⁻⁶/K": 9.2, "thermal_expansion_along_c_at_300_K_by_a_learned_potential_in_10⁻⁶/K": 9.0}, "structure": {"cell": {"a": 5.326, "b": 7.378, "c": 5.18}, "sites": [["Y", "4c", 0.0528, 0.25, 0.4879], ["Al", "4a", 0, 0, 0], ["O", "4c", 0.4783, 0.25, 0.584], ["O", "8d", 0.2066, 0.5443, 0.7063]], "relaxed_in": "r²SCAN", "starting_structure": "a calculated one from the Materials Project"}, "notes_on_the_results": {"notes": ["Thermal expansion, quasi-harmonic to first order, in the learned potential PET-OMAD, which learned PBEsol. The potential itself relaxed the crystal, to 10.14 Å³ per atom, and every value here is for that structure, which DFT didn't relax. The phonons are on a dense mesh, with the crystal pulled and pushed a little. The axes are those of its cell in Pnma, with a = 5.33, b = 7.37 and c = 5.16 Å. The values along them are very unsure: the length of our pulls alone can part two equivalent directions by 10 × 10⁻⁶/K, as it did when hcp Zr was treated as orthorhombic. In our test PET-OMAD ranked the axes rightly for only 11 of 22 crystals. It leaves out electrons, spins, defects, melting and other changes of phase, and any anharmonicity beyond the modes' shift with strain.", "At 300 K the mean linear coefficient is 7.3 × 10⁻⁶/K: 3.6 along a, 9.2 along b and 9.0 along c. The mean coefficient is 2.1 at 100 K, 5.3 at 200 K, 8.3 at 400 K, 8.9 at 500 K, 9.4 at 700 K, 9.8 at 1000 K and 9.9 at 1300 K, and averages 9.1 from 300 to 1000 K. The modes and the stiffness are kept as at 0 K, so a real crystal's coefficient usually rises further when hot.", "At 300 K the coefficient is the mean Grüneisen parameter, 1.40, times the heat capacity, 3.00 J/(K cm³), over three times the bulk modulus, 192.4 GPa by Reuss's bound, all at the volume that zero-point motion gives at 0 K. The first two multiply to the thermal pressure coefficient, by which the pressure rises at fixed volume: 4.21 MPa/K.", "The lowest third of the modes, at 195 cm⁻¹ on average and with 54% of their kinetic energy on Y, have a Grüneisen parameter of 1.24, and add 2.7 × 10⁻⁶/K to the mean coefficient. For the middle third (394 cm⁻¹, 66% on O) those are 1.42 and 2.5, and for the highest (575 cm⁻¹, 80% on O) 1.65 and 2.1.", "If the cell were held, the thermal pressure would grow by 3.39 along a, 4.65 along b and 4.80 along c, in MPa/K. The compliances that turn that into strain, at the volume of 0 K, are S₁₁ = 4.42, S₂₂ = 4.16, S₃₃ = 3.74, S₁₂ = −1.36, S₁₃ = −1.06 and S₂₃ = −1.14 per TPa.", "Zero-point motion changes the static crystal's volume by +0.88%, and warming to 300 K by a further +0.33%. That takes the bulk modulus from the static crystal's 198.1 GPa to 190.2. The heat capacity at 300 K is 18.5 J/(K·mol of atoms) at constant volume, and 18.7 at constant pressure."], "on_the_method": {"caveats": ["The phonons are on a dense mesh, with the crystal pulled and pushed a little. The axes are those of its cell in Pnma, with a = 5.33, b = 7.37 and c = 5.16 Å. The values along them are very unsure: the length of our pulls alone can part two equivalent directions by 10 × 10⁻⁶/K, as it did when hcp Zr was treated as orthorhombic."]}}, "run_times": {"this_calculation": ["The learned potential PET-OMAD, relaxation (20 atoms): 10 s on 4 vCPUs (AMD EPYC).", "The learned potential PET-OMAD, relaxation, and quasi-harmonic phonons in supercells (20-atom unit cell): 4.4 min on 4 vCPUs (AMD EPYC).", "Together these used 18 vCPU-minutes."]}}